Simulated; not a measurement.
{"formula": "PdAgAu2Sn6", "space_group": "P2_1/c", "property": "plasma frequency and Fermi velocity", "method": {"name": "r²SCAN", "program": "The DFT code and BoltzTraP2 26.3.1", "known_error": "In our tests on 28 metals, its plasma frequencies missed the measured ones by 13% in the median and were mostly too high, most of all in the magnets Fe and FeSn, at 1.7 and 2.6 times the measured."}, "notes": ["BoltzTraP2 interpolated the bands from 6930 irreducible k-points. The sums over the Fermi surface are at 300 K, without spin–orbit coupling. The plasma frequency is Drude's, unscreened. All electrons are taken to have one mean free path λ, which isn't calculated. Correlations that make electrons heavier are left out.", "The remaining notes are on the crystal's structure and ground state.", "r²SCAN puts grey tin, the reference for Sn, about 0.1 eV per atom too far below white tin, the metal (against the real difference in Mehl et al., arXiv:2010.07168). So a metal's formation energy can be about 0.1 eV too high for each Sn atom, as our fit to measured intermetallics also finds, with a wide scatter. That changes its energy above the hull only where elemental Sn is a competing phase."], "values": {"plasma_frequency_eV": 4.19, "rms_fermi_velocity_1e5_m_per_s": 6.22, "resistivity_times_mean_free_path_1e-16_ohm_m2": 18.9, "lowest_plasma_frequency_eV": 4.08, "highest_plasma_frequency_eV": 4.35, "resistivity_times_mean_free_path_along_best_axis_1e-16_ohm_m2": 17.3, "resistivity_times_mean_free_path_along_worst_axis_1e-16_ohm_m2": 19.8}, "structure": {"cell": {"a": 7.138, "b": 6.543, "c": 12.002, "beta": 124.46}, "sites": [["Pd", "2a", 0, 0, 0], ["Ag", "2d", 0.5, 0, 0.5], ["Au", "4e", 0.2118, 0.2109, 0.7361], ["Sn", "4e", 0.0697, 0.1386, 0.4151], ["Sn", "4e", 0.2492, 0.6156, 0.4016], ["Sn", "4e", 0.3959, 0.5922, 0.7394]], "relaxed_in": "r²SCAN", "starting_structure": "a calculated one from the Alexandria database"}, "ground_state": {"method": "r²SCAN", "program": "dft", "energy_above_hull_meV_per_atom": 85, "magnetic_order": "none"}, "notes_on_the_results": {"notes": ["The plasma frequency is 4.35 eV at 12° from the normal to the ab plane, 4.13 along b and 4.08 at 12° from a, with a root mean square of 4.19. On their own k-mesh, these sums have 0.40 states per eV and atom at the Fermi level.", "The resistivity times λ is 17.3 × 10⁻¹⁶ Ω m² normal to the ab plane, 19.7 along a and 19.8 along b, with a harmonic mean of 18.9."]}, "run_times": {"this_property": ["r²SCAN single point with band energies, 23 runs (20 atoms, 96 k-points): from 30 s (bands at 53 k-points) to 3.5 min (bands at 770 k-points) on 16 vCPUs (Intel Xeon), summing to 46 min.", "BoltzTraP2, band interpolation and Boltzmann transport, 5 runs (20 atoms, 10 bands): from 3 s (53 irreducible k-points) to 39 s (2,550 irreducible k-points) on 4 vCPUs (AMD EPYC), summing to 59 s.", "BoltzTraP2, band interpolation and Boltzmann transport (20 atoms, 10 bands, 6,930 irreducible k-points): 2.2 min on 32 vCPUs (Intel Xeon).", "Together these used 13 vCPU-hours."]}}